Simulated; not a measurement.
{"formula": "Tl2MgSnSe4", "space_group": "I-42m", "property": "spin–orbit splittings at the band edges", "method": {"name": "r²SCAN with spin–orbit coupling", "program": "dft", "known_error": "In our tests on 11 semiconductors with no atom heavier than tellurium, r²SCAN's split-off energies were typically 5% under the measured ones (in Carrier and Wei, arXiv:cond-mat/0403409), while its gaps are usually too narrow, and its spin splittings have had only one test against measurement (Sakano et al., arXiv:1205.3005)."}, "notes": ["The bands, and so the gap, were made self-consistent with spin–orbit coupling, with no atom moved.", "Coordinates of k are in the reciprocal axes of the conventional cell.", "The remaining notes are on the crystal's structure and ground state.", "Without spin–orbit coupling, a narrow gap in r²SCAN+rVV10 of a compound of Sb, Te, Hg or Tl can be too wide as well as too narrow.", "With spin–orbit coupling a gap in r²SCAN+rVV10 is usually too narrow, so it needn't be nearer the real one than the gap without."], "structure": {"cell": {"a": 8.075, "c": 6.752}, "sites": [["Tl", "4c", 0, 0.5, 0], ["Mg", "2a", 0, 0, 0], ["Sn", "2b", 0, 0, 0.5], ["Se", "8i", 0.171, 0.171, 0.2573]], "relaxed_in": "r²SCAN+rVV10", "starting_structure": "a calculated one, made by putting other elements into a structure from the Materials Project or the Crystallography Open Database and relaxing it with the learned potential PET-OMat"}, "values": {"r²SCAN_gap_without_the_coupling_eV": 0.92, "r²SCAN_gap_with_the_coupling_eV": 0.71, "valence_top_at": "zone-boundary point k = (1, 0, 0)", "conduction_bottom_at": "zone-boundary point k = (1, 0, 0)", "valence_spin_splitting_meV": 0, "valence_spin_splitting_coefficient_α_eV_Å": "under 0.05", "conduction_spin_splitting_meV": 0, "conduction_spin_splitting_coefficient_α_eV_Å": 0.16}, "ground_state": {"method": "r²SCAN+rVV10", "program": "dft", "energy_above_hull_meV_per_atom": 0, "magnetic_order": "none"}, "notes_on_the_results": {"notes": ["Without the coupling, neither edge is a threefold level that lies clear of the other bands, so no split-off energy is given.", "Spins at the valence edge: the band's two branches lie within 1 meV of each other. Near the zone-boundary point k = (1, 0, 0) they have no splitting that is linear in k, or one with a coefficient under 0.05 eV Å. The fit gives about 0.013, which is too small to be resolved here.", "Spins at the conduction edge: the band's two branches lie within 1 meV of each other. Near the zone-boundary point k = (1, 0, 0) they part by 2αk, with a linear coefficient α of 0.16 eV Å across [0 0 1] and next to nothing along it. The spins turn the opposite way to k as k goes round the point, in Dresselhaus's pattern. Their component along any one axis makes up at most 50% of their squared length, with each direction of k weighted by its splitting squared. Rashba's pattern makes up 0% of the spins' squared length, with the same weights."]}, "run_times": {"this_property": ["r²SCAN single point, 2 runs (8 atoms): 13 s (45 k-points) and 19 s (192 k-points) on 4 vCPUs (Intel Xeon).", "r²SCAN single point with band energies, 2 runs (8 atoms, 5×5×5 k-mesh): 14 s (bands at 3 k-points) and 36 s (bands at 59 k-points) on 4 vCPUs (Intel Xeon).", "r²SCAN+SOC single point with band energies (8 atoms, 4×4×4 k-mesh, with a search for the band edges over many further k-points): 35 s on 16 vCPUs (Intel Xeon).", "Together these used 15 vCPU-minutes."]}}